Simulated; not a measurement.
{"formula": "Ni2TiGe", "space_group": "Fm-3m", "property": "orbital make-up of the electronic states", "method": {"name": "r²SCAN, with Löwdin's projections of the states", "program": "our DFT code", "known_error": "In our tests on 61 crystals, our DFT code and VASP agreed within 0.05 eV on a centre and 1 point on a share nine times in ten, but another choice of orbitals often changes a share by 10 to 60% of itself, and typically moves a centre by 0.1 eV, or by 0.3 for an early metal's d and 0.7 for a metal's p."}, "notes": ["Our DFT code projects the states on free atoms' orbitals, made orthogonal by Löwdin's method, and our own script averages over energy, so counts and shares are approximate.", "A shell's centre is the mean energy of the middle 80% of its filled states, over all its element's atoms, and its marks are the means around their 10% and 90% points. Its count includes its share of the bonds, so a formally empty shell has one too.", "Energies are from the Fermi level, and states are counted down to −12 eV, or −17 for Ti 3d, Ge 4s and Ge 4p. A shell may have gaps between its marks, so its centre is a mean and needn't be a level. Weight in a distant band can pull a mark far out, and the centre too.", "Densities of states are of both spins, and are converged to about 5%, except beside narrow peaks and in dips. Those at the Fermi level are averaged over about 0.1 eV, so beside a steep edge they take in its tail.", "The rest of the states lies in shells that aren't named, such as most elements' outer s, or in no orbital, as between the atoms. Most metals' empty p shells aren't projected on, so their neighbours' counts and shares take in part of that weight."], "structure": {"cell": {"a": 5.828}, "sites": [["Ni", "8c", 0.25, 0.25, 0.25], ["Ti", "4a", 0, 0, 0], ["Ge", "4b", 0.5, 0.5, 0.5]], "relaxed_in": "r²SCAN", "starting_structure": "a calculated one from the Alexandria database"}, "values": {"filled_shells": {"Ni 3d": {"electrons_per_atom": 8.9, "centre_eV": -2.35, "lower_mark_eV": -3.9, "upper_mark_eV": -0.8}, "Ti 3d": {"electrons_per_atom": 3.0, "centre_eV": -2.75, "lower_mark_eV": -5.8, "upper_mark_eV": -0.4}, "Ge 4s": {"electrons_per_atom": 1.4, "centre_eV": -10.24, "lower_mark_eV": -11.3, "upper_mark_eV": -6.2}, "Ge 4p": {"electrons_per_atom": 3.4, "centre_eV": -4.58, "lower_mark_eV": -6.6, "upper_mark_eV": -1.4}}, "states_at_the_fermi_level_per_eV_per_atom": 0.53, "mean_states_per_eV_per_atom_in_ranges_from_the_fermi_level": {"−1.5 to 0 eV": 0.69, "−0.3 to 0 eV": 0.78, "0 to 0.3 eV": 0.4, "0 to 1.5 eV": 0.73}, "shares_at_the_fermi_level_percent": {"Ni 3d": 48, "Ti 3d": 37, "Ge 4p": 9, "Ge 4s": 1, "the rest": 6}, "states_at_the_fermi_level_per_eV_per_atom_of_its_element": {"Ni 3d": 0.51, "Ti 3d": 0.78, "Ge 4s": 0.016, "Ge 4p": 0.19}}, "ground_state": {"method": "r²SCAN", "program": "our DFT code", "energy_above_hull_meV_per_atom": 91, "magnetic_order": "none"}, "notes_on_the_results": {"notes": ["Within 1.5 eV of the Fermi level the density of states, per eV and atom and averaged over about 0.1 eV, is highest (1.62) at +1.30 eV. Within 1.5 eV of the Fermi level it is lowest (0.074) at −1.30 eV."]}, "run_times": {"this_property": ["Our DFT code, r²SCAN single point with density of states (4 atoms, 11×11×11 k-mesh, 20×20×20 k-mesh for the density of states): 24 s on 4 vCPUs (Intel Xeon)."]}}